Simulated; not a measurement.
{"formula": "Mg3NpO6", "space_group": "R-3", "property": "magnetic ordering temperature, exchange couplings and magnons", "method": {"name": "r²SCAN+U (U = 1 eV on Np) fit to collinear orders' energies, with a classical Monte Carlo", "program": "The DFT code and UppASD 6.0.2", "known_error": "Our tests had too few crystals with such spins to give its error."}, "notes": ["These values belong to the calculated collinear order, which may well not be the real one, and another order would have others.", "The couplings are from the energies of collinear orders, with the relaxed crystal held. 13 runs were made, in cells of up to 40 atoms. The k-meshes have 18 to 54 points.", "The Curie–Weiss temperature is much rougher than an ordering temperature, and can have the wrong sign where couplings compete.", "With the same couplings, quantum spins S would have mean-field and Curie–Weiss temperatures (S + 1)/S times as large as these classical ones.", "With a U the couplings and magnons may still be too strong. Classical spins order too low, which can hide that in the temperature.", "An element's sites are numbered as they come in the structure.", "The remaining notes are on the crystal's structure and ground state.", "The ground state's moments on neptunium are the spins alone, without the orbital moments that spin–orbit coupling brings. The real moments on neptunium, and their order, may be quite different, or they may vanish.", "With spin–orbit coupling a gap in r²SCAN+U is usually too narrow, so it needn't be nearer the real one than the gap without.", "r²SCAN+U can choose the wrong magnetic order, or give one to a crystal that really has none."], "caution": "The crystal's structure or ground state is in some doubt; see the notes after the results.", "values": {"curie_temperature_K": null}, "structure": {"cell": {"a": 8.843, "c": 10.553}, "sites": [["Mg", "18f", 0.0399, 0.2664, 0.2114], ["Np", "3a", 0, 0, 0], ["Np", "3b", 0, 0, 0.5], ["O", "18f", 0.0221, 0.1892, 0.8761], ["O", "18f", 0.0249, 0.2099, 0.3983]], "relaxed_in": "r²SCAN+U (U = 1 eV on Np)", "starting_structure": "a calculated one from the Alexandria database"}, "ground_state": {"method": "r²SCAN+U", "program": "dft", "energy_above_hull_meV_per_atom": 46, "magnetic_order": "ferrimagnetic", "kind_of_order_is_decided_in_this_method": false}, "notes_on_the_results": {"notes": ["Because of the f moments of Np, none of the figures below is given as a value.", "They are fitted to E = −Σ J e·e over pairs of unit vectors, so a positive J favours parallel spins. There are 6 couplings, out to 8.7 Å, which take in those of longer bonds. The fit misses the energies by 0.00 meV per spin, where those energies span 0.31 meV per spin. The spins are Np1 1.0 and Np2 1.0 μB, by the orders' net moments. Spin–orbit coupling is left out, and the functional describes the f moments of Np badly, so what follows may be far from the truth.", "The chief couplings in meV, each with the first atom's number of such neighbours and how their spins lie: Np1–Np2 +0.03 (2 at 5.28 Å, opposed), −0.06 (6 at 5.40 Å, opposed); Np1–Np1 −0.01 (6 at 6.20 Å, parallel), 0.00 (6 at 8.69 Å, parallel); Np2–Np2 +0.01 (6 at 6.20 Å, parallel), 0.00 (6 at 8.69 Å, parallel).", "All of one atom's couplings add up to: Np1 +0.26, Np2 +0.39 meV. In such a sum each counts as positive where it favours this order. In the model, parallel spins lie 0.31 meV per spin above this order, with the structure held.", "Cooled in UppASD, the model ends in a spiral or canted state, 0.01 meV per spin below this order. That gain is 6.3% of the cooled state's energy. In that state the Np1–Np2 pairs at 5.28 Å that are opposed in this order have a mean cosine of +0.14, and the Np1–Np2 pairs at 5.40 Å that are opposed in this order have a mean cosine of −0.84.", "In a classical Monte Carlo (UppASD) the cooled state orders at 0.82 K, against 1.3 K in mean field. That state isn't the collinear order that was calculated. The Curie–Weiss temperature is −1.2 K for these classical spins.", "The remaining notes are on the crystal's structure and ground state.", "The magnetic order is undecided, since the lowest states are too close to rank with confidence. Its opposed Np moments are equal, as in an antiferromagnet, and it counts as ferrimagnetic only because no symmetry relates their sites."]}, "run_times": {"this_property": ["r²SCAN+U single point, 2 runs (20 atoms, 54 k-points, spin-polarised): 20 to 23 s each on 4 vCPUs (Intel Xeon).", "r²SCAN+U single point, 11 runs (40 atoms, spin-polarised): from 17 s (3×3×3 k-mesh) to 62 s (24 k-points) on 16 vCPUs, summing to 6.3 min.", "UppASD, classical Heisenberg Monte Carlo temperature scan with the model's ground state (2 spins and 20 couplings per cell, supercells of some thousands of spins): 21 s on 16 vCPUs (Intel Xeon).", "Together these used 1.8 vCPU-hours."]}}